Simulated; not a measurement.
{"formula": "AlP", "space_group": "F-43m", "property": "point defect", "of": {"defect": "P vacancy"}, "method": {"name": "r²SCAN supercell at one k-point, searched from several starting structures in PBEsol, corrected for its size, and set against HSE06's band edges, with the energies of the states that are stable or nearly so from a larger supercell of 128 atoms", "program": "VASP 6.6.1, with our DFT code for the band edges and the permittivity, and pydefect 0.10.1 for the correction", "known_error": "Seven anion vacancies' levels were 0.6 eV from measured ones on average; formation energies were 0.5 eV off for Schottky and Frenkel pairs, nearly all in halides, and a like calculation of neutral oxygen vacancies was 0.8 eV off; those tests had no larger supercell."}, "notes": ["The remaining notes are on the crystal's structure and ground state.", "The gap in r²SCAN is typically 20 to 30% too narrow, by our tests."], "caution": "Some of these results are doubtful; see the notes after them.", "structure": {"cell": {"a": 5.479}, "sites": [["Al", "4a", 0, 0, 0], ["P", "4c", 0.25, 0.25, 0.25]], "relaxed_in": "r²SCAN", "starting_structure": "a measured one from the Crystallography Open Database"}, "values": {"host_band_gap_eV": 2.29, "stable_charges": [3, 2, 1, 0, -1], "transition_levels": [{"charges": "+3/+2", "above_valence_band_eV": 0.45, "below_conduction_band_eV": 1.84}, {"charges": "+2/+1", "above_valence_band_eV": 0.45, "below_conduction_band_eV": 1.84}, {"charges": "+1/0", "above_valence_band_eV": 1.8, "below_conduction_band_eV": 0.49}, {"charges": "0/-1", "above_valence_band_eV": 1.93, "below_conduction_band_eV": 0.36}], "formation_energy_with_fermi_level_at_valence_band_top_eV": {"+3": 0.56, "+2": 1.01, "+1": 1.46, "0": 3.26, "-1": 5.19, "-2": 8.02}, "formation_energy_with_fermi_level_in_mid_gap_eV": 2.61, "growth_for_these_energies": {"favours_the_defect": "most", "chemical_potentials_from_elements_at_0_K_eV": {"P": -1.49}, "in_equilibrium_with": ["elemental Al"]}, "opposite_growth": {"chemical_potentials_from_elements_at_0_K_eV": {"P": 0.0}, "in_equilibrium_with": ["elemental P"], "adds_to_formation_energy_eV": 1.49}, "unpaired_electrons": {"+3": 0, "+2": 1, "+1": 0, "0": 1, "-1": 0}, "capture_of_a_carrier": {"charge_before": 0, "captures": "hole", "zero_phonon_line_eV": 1.8, "relaxation_energy_eV": 0.38, "mean_phonon_energy_meV": 33, "huang_rhys_factor": 11.5, "classical_barrier_to_nonradiative_capture_eV": 1.35, "emission_peak_if_radiative_eV": 1.42, "emission_width_at_300_K_eV": 0.35}}, "ground_state": {"method": "r²SCAN", "program": "our DFT code", "energy_above_hull_meV_per_atom": 0, "magnetic_order": "none"}, "notes_on_the_results": {"notes": ["Charges from +3 to −3 were calculated, in a supercell of 54 atoms whose images lie 11.6 Å apart. There, at one mean-value k-point, away from Γ, VASP relaxed 20 defect structures with PBEsol, and then, with r²SCAN, the best at each charge that the defect held. A relaxation stops, often at its first step in the second functional, once it is predicted to gain under 4 meV more in the first or 8 meV in the second, and that gain is counted. One that runs out of steps may have up to 50 meV left. The size correction (after Kumagai and Oba) uses a static permittivity of 9.5.", "Aligned by the mean electrostatic potential, HSE06's valence-band top lies 0.32 eV below r²SCAN's, and its conduction-band bottom 0.04 eV above r²SCAN's, whose gap is 1.93 eV with the supercell's settings. Unless it is said below, a deep level stays put while those edges move, so its depth changes by that edge's shift.", "With r²SCAN, VASP also relaxed the states that are stable or nearly so in a larger supercell, of 128 atoms whose images lie 15.5 Å apart, and corrected them likewise. That changed their energies by −0.03 eV at +3, +0.05 eV at +2, +0.06 eV at +1, +0.06 eV at 0 and −0.11 eV at −1. The results include those changes, while the structures, the relaxation that follows a capture and any other state's energy are the first cell's. Counting from the valence-band top, the first cell alone gave (+3/+2) at 0.37 eV; (+2/+1) at 0.43 eV; (+1/0) at 1.80 eV; (0/−1) at 2.10 eV. A still larger cell might move (0/−1) by up to as much again, either way.", "At a charge of +3, its 4 nearest Al (at first 2.37 Å away) move about 0.55 Å outwards. At a charge of +2, with one unpaired electron and 49% of the atoms' spin on three Al, its 4 nearest Al (at first 2.37 Å away) move about 0.3 Å outwards. At a charge of +1, its 4 nearest Al (at first 2.37 Å away) move about 0.05 Å outwards. At a charge of 0, with one unpaired electron and 59% of the atoms' spin on two Al, its 4 nearest Al (at first 2.37 Å away) move about 0.1 Å inwards. At a charge of −1, its 4 nearest Al (at first 2.37 Å away) move about 0.3 Å inwards.", "At a charge of 0 the defect can capture a hole from the valence-band top, which frees 1.80 eV. The atoms then move, by 2.4 amu^½ Å in mass-weighted distance, and give 0.38 eV to phonons, so the emission peaks at 1.42 eV. Of that relaxation, 0.06 eV is the correction for the cell's size, mostly for the ions' polarisation beyond it. The motion and its forces are only those within the cell. By the forces that set off that motion, the phonons' mean energy is 33 meV, and so the Huang–Rhys factor is 12. That makes the band 0.26 eV wide at half its height in the cold, and 0.35 eV at 300 K. The two states' parabolas cross 1.4 eV up, which is the classical barrier to capture without light. Any error in HSE06's gap passes into these energies. Stiff modes rule the phonons' mean energy, so the Huang–Rhys factor is a lower bound. In our tests in GaN, this method's emission peaks were 0.15 to 0.9 eV too low.", "With the Fermi level at the valence-band top, the formation energy is 10.90 eV at a charge of −3. By these runs that charge is never stable, and in a larger cell the defect may not keep it.", "The charges +2 and 0 are stable by 0.07 eV at most, which is within this method's error, so they may not all be stable."]}, "run_times": {"this_property": ["Our DFT code, r²SCAN single point (2 atoms, 6×6×6 k-mesh): 3 s on 4 vCPUs (Intel Xeon).", "Our DFT code, HSE06 single point with band energies (2 atoms, 6×6×6 k-mesh, bands at 2 k-points): 7 s on 16 vCPUs (Intel Xeon).", "Our DFT code, r²SCAN single point with band energies (2 atoms, 432 k-points, bands at 4 k-points): 3 s on 4 vCPUs (Intel Xeon).", "Our DFT code, r²SCAN DFPT Γ-point phonons, permittivity and Born charges with their ground state (2 atoms, 6×6×6 k-mesh, 6×6×6 k-mesh for the density and further k-points of its own for the field's response): 7 s on 4 vCPUs (Intel Xeon).", "pydefect, finite-size charge corrections, 29 runs: 2 s each on 4 vCPUs (Intel Xeon), summing to 58 s.", "Its runs, timed or not, include those on the perfect crystal, and any on an element, but not those behind its hull of competing phases."]}}